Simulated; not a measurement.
{"material": "Y₃Si₅ on AlGaAs₂(110)", "family": "semiconductors under one contact", "design": {"semiconductor": "AlGaAs2", "face": "(110)", "contact": "Y3Si5"}, "name": "Y₃Si₅ on AlGaAs₂(110)", "semiconductor": "AlGaAs2", "semiconductor_face": "(110)", "contact": "Y3Si5", "contact_structure": "AlB₂ type with ordered vacancies", "contact_space_group": "P-62m", "spin": "none, so any magnetic order is left out", "terminating_element": null, "segregated_element": null, "method": "Periodic cells of alternating semiconductor and contact, each with two interfaces and its own orientation of the contact, which takes the strain. The learned potential PET-MAD chose each cell's endings and arrangement. Our DFT code then relaxed all but the semiconductor's middle in r²SCAN (PAW, 480 eV). A barrier joins r²SCAN's Fermi level to the bulk's HSE06 band edges through the electrostatic potential in that middle, with spin–orbit coupling in the valence edge. It and the interface energy are means of the cell's two interfaces. The interface energy is against the bulk semiconductor and the strained contact, whose strain energy is the learned potential's, at the chemical potentials given, which are in the middle of any range that is left free, and against the pure element for any added atoms. That with no reservoir has each cell at the potentials that favour it least, of those that the two crystals allow with the difference between the two mixed elements held as given. A relaxation has settled once its forces are under 0.12 eV/Å and the next step promises under 0.03 eV, or once they are under 0.35 eV/Å and two steps have gained under 0.03 eV.", "check_against_measurements": {"summary": "The calculated electron barriers were compared with 84 published values, for cleanly laid metals and a few silicides on 16 semiconductors, and their difference between two semiconductors under one contact was 0.42 eV off (root mean square), or 0.38 eV without two partly finished cases. Diamond, SiC, GaN and ZnO were then set aside, as their barriers had been 0.6 to 1.2 eV off in separate checks of changing the contact, and on the other eleven it was 0.30 eV off, against 0.58 eV for predicting none, with barriers that were 0.16 eV too low on average, and nearly 0.4 eV on ZnS, ZnTe and CdTe. The difference between two contacts on one III–V crystal was worse than predicting none, and so was that between two nitrides or other such compounds on Si or Ge. On Ge, counting a later comparison, six of the seven contacts that were calculated under 0.35 eV measure 0.49 to 0.60. The ordered alloys, InAs, GaSb, AlSb, AlP, BP, BAs, BeTe, CdSe, the polar faces of CdS, compound contacts on any of these but Si and Ge, hole barriers, interface energies and the effect of changing the face are unchecked.", "properties": {"electron barrier": {"bar": "missed, with an error in a change of 0.42 eV, against a bar of 0.40 and 1.50 for predicting no change, once two partly finished cases are counted", "least_change_taken_as_resolved": "0.45 eV"}}, "failed": {"a barrier's change between two contacts on one III–V crystal": "an error in a change of 0.22 eV, against a bar of 0.40 and 0.17 for predicting no change", "a barrier's change between two nitrides or other such compounds on Si or Ge": "an error in a change of 0.36 eV, against a bar of 0.40 and 0.26 for predicting no change"}}, "notes": ["arsenic's chemical potential is against its layers as r²SCAN relaxed them, which lie much further apart than in grey arsenic", "every interface is clean and at 0 K; the search lets the outer 3 to 4 Å of each crystal mix, which for a reactive metal can take up most or all of the contact, as that may be only 11 Å thick", "the search is short and can miss the lowest arrangement, and the barriers have no image lowering or band bending", "the k-mesh is shifted to leave out the zone's centre, so states at a band's very edge aren't sampled; a negative barrier means that the Fermi level lies in the band, and its size is rough", "VASP supplied the band edges' small steps from the k-mesh to the true extrema, and the spin–orbit shift", "the two mixed elements' chemical potentials differ as the energies of formation of AlAs and GaAs do, or as nearly as the contact allows", "AlGaAs₂ is an ordered crystal, which stands for the alloy with equal parts", "a parent compound's calculated gap is 0.2 to 0.4 eV too narrow, so this crystal's is probably narrower than the real alloy's"], "caution": "Some of these results are doubtful; see the notes after them.", "electron_barrier_eV": 0.9, "hole_barrier_eV": 0.84, "hse06_band_gap_eV": 1.74, "interface_energy_J_per_m2": 0.1, "interface_energy_with_no_reservoir_J_per_m2": 0.81, "values_are": "means over the cells", "cells_without_a_result": 0, "barrier_standard_error_eV": 0.14, "barrier_standard_error_is": "from the difference between a cell's two interfaces", "chemical_potentials_against_the_elements_eV": {"Al": -0.79, "Ga": -0.45, "As": -0.45, "Y": -0.96, "Si": -0.58}, "cells": [{"contact_face": "(11-20)", "contact_strains_percent": [-1.5, -3.6], "area_angstrom2": 91.0, "formula": "Al28As58Ga29Si40Y32", "electron_barrier_eV": 0.9, "hole_barrier_eV": 0.84, "interface_energy_J_per_m2": 0.1, "rough_electron_barriers_at_the_semiconductors_upper_and_lower_faces_from_the_field_in_its_middle_eV": [0.76, 1.05], "k_mesh": [4, 2, 1], "largest_force_eV_per_angstrom": 0.085, "relaxation_settled": true, "thickest_mixed_layer_angstrom": 4.3, "contact_atoms": 72, "contact_atoms_over_3.6_angstrom_from_the_semiconductors": 45, "structure_from_the_learned_potential": {"lattice_angstrom": [[8.029, 0.0, 0.0], [0.0, 11.333, 0.0], [-0.003, -1.462, 45.144]], "species": ["Si", "Si", "Si", "Si", "Si", "Si", "Si", "Si", "Si", "Ga", "Si", "Y", "Y", "Y", "Y", "Y", "Y", "As", "Ga", "As", "Y", "Ga", "Ga", "As", "Al", "Al", "As", "As", "As", "As", "Al", "Al", "As", "As", "As", "Ga", "Ga", "Ga", "Ga", "As", "Al", "Al", "Al", "Al", "As", "As", "As", "As", "Ga", "As", "Ga", "As", "Ga", "As", "Ga", "As", "Al", "Al", "Al", "Al", "As", "As", "As", "As", "Ga", "As", "Ga", "As", "Ga", "As", "Ga", "As", "Al", "Al", "Al", "Al", "As", "As", "As", "As", "Ga", "As", "Ga", "As", "Ga", "As", "Ga", "As", "Al", "Al", "Al", "Al", "As", "As", "As", "As", "Ga", "As", "Ga", "As", "Ga", "As", "Ga", "As", "As", "As", "As", "As", "Al", "Al", "Al", "Al", "Ga", "Ga", "Ga", "Ga", "As", "As", "As", "As", "As", "As", "Y", "Al", "Al", "As", "Al", "Al", "As", "Ga", "As", "Si", "As", "Y", "Y", "Y", "Y", "Y", "Y", "Si", "Si", "As", "Si", "Si", "Si", "Si", "Si", "Si", "Si", "Y", "Y", "Y", "Y", "Y", "Y", "Si", "Si", "Si", "Si", "Si", "Si", "Si", "Si", "Si", "Si", "Y", "Y", "Y", "Y", "Y", "Y", "Si", "Si", "Si", "Si", "Si", "Si", "Si", "Si", "Si", "Si", "Y", "Y", "Y", "Y", "Y", "Y"], "cartesian_positions_angstrom": [[6.03, 7.684, -18.65], [2.015, 7.736, -18.446], [2.017, 3.927, -18.454], [6.031, 0.313, -18.397], [2.018, 11.423, -18.395], [6.033, 3.686, -18.382], [6.031, 5.756, -17.272], [6.032, 9.575, -17.222], [2.014, 5.787, -17.066], [2.017, 2.034, -17.027], [2.015, 9.608, -16.878], [7.871, 11.544, -16.205], [4.193, 11.544, -16.204], [4.077, 7.628, -16.148], [7.981, 7.631, -16.146], [4.112, 3.867, -16.17], [7.948, 3.867, -16.166], [6.027, 2.045, -14.807], [2.007, 1.73, -14.594], [6.027, 7.36, -13.96], [2.012, 10.191, -13.958], [4.034, 5.797, -13.924], [8.02, 5.799, -13.918], [2.012, 7.337, -13.854], [6.026, 2.795, -12.384], [2.011, 2.856, -12.278], [8.017, 4.244, -12.058], [4.036, 4.244, -12.06], [4.006, 9.96, -12.04], [0.017, 9.963, -12.041], [6.027, 8.597, -11.922], [2.012, 8.454, -11.639], [6.025, 1.477, -10.217], [2.011, 1.493, -10.168], [6.027, 7.087, -9.993], [4.012, 11.4, -10.072], [0.008, 11.401, -10.071], [7.978, 5.601, -9.984], [4.074, 5.602, -9.985], [2.012, 6.932, -9.833], [6.023, 2.776, -8.089], [2.009, 2.808, -8.072], [6.022, 8.527, -8.009], [2.008, 8.541, -7.981], [8.028, 9.954, -8.055], [4.018, 9.954, -8.054], [8.015, 4.188, -7.997], [4.032, 4.188, -7.998], [8.029, 0.0, -6.022], [6.022, 7.089, -6.022], [8.029, 5.667, -6.022], [6.022, 1.422, -6.022], [4.015, 0.0, -6.022], [2.007, 7.089, -6.022], [4.015, 5.667, -6.022], [2.007, 1.422, -6.022], [6.022, 8.5, -4.015], [6.022, 2.833, -4.015], [2.007, 8.5, -4.015], [2.007, 2.833, -4.015], [8.029, 9.911, -4.015], [8.029, 4.245, -4.015], [4.015, 9.911, -4.015], [4.015, 4.245, -4.015], [8.029, 0.0, -2.007], [6.022, 7.089, -2.007], [8.029, 5.667, -2.007], [6.022, 1.422, -2.007], [4.015, 0.0, -2.007], [2.007, 7.089, -2.007], [4.015, 5.667, -2.007], [2.007, 1.422, -2.007], [6.022, 8.5, 0.0], [6.022, 2.833, 0.0], [2.007, 8.5, 0.0], [2.007, 2.833, 0.0], [8.029, 9.911, 0.0], [8.029, 4.245, 0.0], [4.015, 9.911, 0.0], [4.015, 4.245, 0.0], [8.029, 0.0, 2.007], [6.022, 7.089, 2.007], [8.029, 5.667, 2.007], [6.022, 1.422, 2.007], [4.015, 0.0, 2.007], [2.007, 7.089, 2.007], [4.015, 5.667, 2.007], [2.007, 1.422, 2.007], [6.022, 8.5, 4.015], [6.022, 2.833, 4.015], [2.007, 8.5, 4.015], [2.007, 2.833, 4.015], [8.029, 9.911, 4.015], [8.029, 4.245, 4.015], [4.015, 9.911, 4.015], [4.015, 4.245, 4.015], [8.029, 0.0, 6.022], [6.022, 7.089, 6.022], [8.029, 5.667, 6.022], [6.022, 1.422, 6.022], [4.015, 0.0, 6.022], [2.007, 7.089, 6.022], [4.015, 5.667, 6.022], [2.007, 1.422, 6.022], [0.0, 4.072, 7.879], [8.028, 9.926, 8.034], [4.009, 9.961, 8.036], [4.008, 4.268, 8.084], [5.948, 2.818, 8.031], [2.076, 2.806, 8.045], [5.995, 8.486, 8.085], [2.024, 8.48, 8.093], [-0.006, 5.772, 9.485], [0.013, 11.543, 9.896], [4.0, 11.437, 10.044], [4.002, 5.572, 10.204], [6.015, 7.014, 10.123], [1.988, 7.016, 10.148], [6.012, 1.568, 10.148], [2.02, 1.59, 10.183], [4.0, 9.473, 11.446], [0.025, 9.892, 11.638], [7.987, 7.186, 12.178], [6.033, 2.934, 12.247], [2.009, 2.856, 12.391], [4.013, 4.328, 12.576], [5.945, 9.866, 12.731], [2.109, 9.902, 12.829], [-0.0, 4.259, 12.863], [2.029, 0.767, 13.934], [5.99, 0.764, 13.989], [1.995, 7.89, 14.247], [6.097, 7.998, 14.356], [4.076, 6.135, 15.116], [0.04, 9.971, 15.246], [4.026, 2.5, 15.309], [4.01, 9.926, 15.286], [0.007, 2.506, 15.294], [0.016, 6.143, 15.433], [2.03, 0.576, 16.306], [6.01, 4.341, 16.36], [2.061, 4.429, 16.392], [6.031, 0.518, 16.431], [2.038, 7.876, 16.601], [5.997, 6.458, 17.467], [6.035, 9.757, 17.507], [2.014, 9.983, 17.623], [2.018, 2.44, 17.699], [6.017, 2.454, 17.696], [4.041, 0.531, 18.646], [8.018, 0.532, 18.635], [4.032, 4.301, 18.765], [8.022, 4.292, 18.758], [4.01, 8.169, 18.812], [8.052, 8.153, 18.802], [6.027, 6.198, 19.816], [2.014, 6.216, 19.658], [6.031, 10.24, 19.965], [2.013, 10.304, 20.042], [6.028, 2.075, 20.094], [2.017, 2.086, 20.084], [6.03, 8.157, 21.06], [2.014, 8.13, 21.045], [6.028, 4.25, 21.052], [2.015, 4.298, 21.027], [4.015, 6.215, 22.051], [8.044, 6.214, 22.049], [4.026, 9.931, 22.187], [8.032, 9.931, 22.186], [4.018, 2.518, 22.205], [8.04, 2.519, 22.202], [6.029, 0.564, 22.97], [2.013, 0.552, 22.928], [6.029, 4.653, 23.454], [2.014, 4.646, 23.447], [6.031, 7.78, 23.455], [2.015, 7.79, 23.454], [6.03, 2.462, 24.397], [2.013, 2.458, 24.346], [6.028, 9.982, 24.384], [2.013, 9.974, 24.373], [3.996, 0.551, 25.478], [8.063, 0.55, 25.479], [4.017, 4.327, 25.609], [8.041, 4.327, 25.608], [4.029, 8.128, 25.612], [8.03, 8.129, 25.615]]}, "structure_relaxed_in_r2scan": {"lattice_angstrom": [[8.029, 0.0, 0.0], [0.0, 11.333, 0.0], [-0.001, -1.467, 45.136]], "species": ["Si", "Si", "Si", "Si", "Si", "Si", "Si", "Si", "Si", "Ga", "Si", "Y", "Y", "Y", "Y", "Y", "Y", "As", "Ga", "As", "Y", "Ga", "Ga", "As", "Al", "Al", "As", "As", "As", "As", "Al", "Al", "As", "As", "As", "Ga", "Ga", "Ga", "Ga", "As", "Al", "Al", "Al", "Al", "As", "As", "As", "As", "Ga", "As", "Ga", "As", "Ga", "As", "Ga", "As", "Al", "Al", "Al", "Al", "As", "As", "As", "As", "Ga", "As", "Ga", "As", "Ga", "As", "Ga", "As", "Al", "Al", "Al", "Al", "As", "As", "As", "As", "Ga", "As", "Ga", "As", "Ga", "As", "Ga", "As", "Al", "Al", "Al", "Al", "As", "As", "As", "As", "Ga", "As", "Ga", "As", "Ga", "As", "Ga", "As", "As", "As", "As", "As", "Al", "Al", "Al", "Al", "Ga", "Ga", "Ga", "Ga", "As", "As", "As", "As", "As", "As", "Y", "Al", "Al", "As", "Al", "Al", "As", "Ga", "As", "Si", "As", "Y", "Y", "Y", "Y", "Y", "Y", "Si", "Si", "As", "Si", "Si", "Si", "Si", "Si", "Si", "Si", "Y", "Y", "Y", "Y", "Y", "Y", "Si", "Si", "Si", "Si", "Si", "Si", "Si", "Si", "Si", "Si", "Y", "Y", "Y", "Y", "Y", "Y", "Si", "Si", "Si", "Si", "Si", "Si", "Si", "Si", "Si", "Si", "Y", "Y", "Y", "Y", "Y", "Y"], "cartesian_positions_angstrom": [[6.029, 7.682, -18.748], [2.014, 7.734, -18.445], [2.014, 3.934, -18.448], [6.03, 0.249, -18.406], [2.013, 11.398, -18.38], [6.029, 3.781, -18.423], [6.029, 5.805, -17.288], [6.029, 9.527, -17.242], [2.013, 5.792, -17.088], [2.014, 2.03, -17.066], [2.013, 9.581, -16.861], [7.877, 11.526, -16.232], [4.179, 11.526, -16.234], [4.07, 7.61, -16.157], [7.985, 7.61, -16.156], [4.13, 3.854, -16.19], [7.926, 3.854, -16.188], [6.028, 2.024, -14.781], [2.013, 1.752, -14.624], [6.026, 7.35, -13.946], [2.013, 10.207, -13.925], [4.048, 5.779, -13.936], [8.006, 5.78, -13.935], [2.012, 7.344, -13.873], [6.025, 2.811, -12.385], [2.011, 2.898, -12.29], [8.009, 4.26, -12.041], [4.042, 4.26, -12.041], [4.01, 9.959, -12.012], [0.013, 9.959, -12.013], [6.026, 8.586, -11.916], [2.011, 8.432, -11.651], [6.025, 1.481, -10.207], [2.01, 1.509, -10.168], [6.025, 7.083, -9.982], [4.006, 11.41, -10.07], [0.014, 11.41, -10.07], [7.977, 5.604, -9.98], [4.073, 5.604, -9.979], [2.01, 6.931, -9.827], [6.024, 2.783, -8.088], [2.009, 2.817, -8.073], [6.023, 8.531, -8.012], [2.009, 8.544, -7.985], [8.029, 9.961, -8.051], [4.018, 9.961, -8.051], [8.015, 4.199, -7.988], [4.032, 4.199, -7.988], [8.029, 0.0, -6.022], [6.022, 7.089, -6.022], [8.029, 5.667, -6.022], [6.022, 1.422, -6.022], [4.015, 0.0, -6.022], [2.007, 7.089, -6.022], [4.015, 5.667, -6.022], [2.007, 1.422, -6.022], [6.022, 8.5, -4.015], [6.022, 2.833, -4.015], [2.007, 8.5, -4.015], [2.007, 2.833, -4.015], [8.029, 9.911, -4.015], [8.029, 4.245, -4.015], [4.015, 9.911, -4.015], [4.015, 4.245, -4.015], [8.029, 0.0, -2.007], [6.022, 7.089, -2.007], [8.029, 5.667, -2.007], [6.022, 1.422, -2.007], [4.015, 0.0, -2.007], [2.007, 7.089, -2.007], [4.015, 5.667, -2.007], [2.007, 1.422, -2.007], [6.022, 8.5, 0.0], [6.022, 2.833, 0.0], [2.007, 8.5, 0.0], [2.007, 2.833, 0.0], [8.029, 9.911, 0.0], [8.029, 4.245, 0.0], [4.015, 9.911, 0.0], [4.015, 4.245, 0.0], [8.029, 0.0, 2.007], [6.022, 7.089, 2.007], [8.029, 5.667, 2.007], [6.022, 1.422, 2.007], [4.015, 0.0, 2.007], [2.007, 7.089, 2.007], [4.015, 5.667, 2.007], [2.007, 1.422, 2.007], [6.022, 8.5, 4.015], [6.022, 2.833, 4.015], [2.007, 8.5, 4.015], [2.007, 2.833, 4.015], [8.029, 9.911, 4.015], [8.029, 4.245, 4.015], [4.015, 9.911, 4.015], [4.015, 4.245, 4.015], [8.029, 0.0, 6.022], [6.022, 7.089, 6.022], [8.029, 5.667, 6.022], [6.022, 1.422, 6.022], [4.015, 0.0, 6.022], [2.007, 7.089, 6.022], [4.015, 5.667, 6.022], [2.007, 1.422, 6.022], [0.003, 4.069, 7.871], [8.03, 9.928, 8.027], [4.012, 9.956, 8.035], [4.011, 4.282, 8.078], [5.945, 2.821, 8.032], [2.084, 2.811, 8.045], [6.003, 8.478, 8.093], [2.022, 8.474, 8.098], [-0.004, 5.747, 9.505], [0.014, 11.552, 9.889], [4.006, 11.427, 10.056], [4.002, 5.563, 10.216], [6.02, 7.005, 10.128], [1.991, 7.012, 10.149], [6.009, 1.57, 10.135], [2.026, 1.587, 10.166], [4.009, 9.485, 11.471], [0.018, 9.894, 11.614], [7.994, 7.215, 12.206], [6.036, 2.899, 12.263], [2.005, 2.847, 12.374], [4.017, 4.312, 12.546], [5.954, 9.888, 12.748], [2.096, 9.894, 12.822], [-0.002, 4.255, 12.816], [2.043, 0.749, 13.972], [6.026, 0.778, 13.955], [2.008, 7.884, 14.243], [6.082, 7.998, 14.358], [4.07, 6.159, 15.159], [0.035, 9.976, 15.282], [4.031, 2.473, 15.356], [4.001, 9.944, 15.302], [0.003, 2.494, 15.334], [0.004, 6.154, 15.437], [2.015, 0.586, 16.363], [6.005, 4.329, 16.299], [2.055, 4.471, 16.472], [6.025, 0.539, 16.432], [2.041, 7.869, 16.591], [6.003, 6.377, 17.505], [6.032, 9.793, 17.524], [2.006, 9.962, 17.608], [2.015, 2.466, 17.706], [6.028, 2.484, 17.677], [4.047, 0.555, 18.636], [8.005, 0.56, 18.635], [4.05, 4.316, 18.774], [8.006, 4.32, 18.763], [4.022, 8.154, 18.78], [8.031, 8.149, 18.784], [6.024, 6.221, 19.832], [2.014, 6.221, 19.687], [6.027, 10.224, 19.946], [2.009, 10.306, 20.013], [6.027, 2.158, 20.05], [2.016, 2.099, 20.071], [6.024, 8.166, 21.057], [2.015, 8.157, 21.012], [6.027, 4.278, 21.071], [2.015, 4.298, 21.014], [4.006, 6.226, 22.049], [8.049, 6.226, 22.046], [4.026, 9.938, 22.183], [8.028, 9.937, 22.179], [4.02, 2.516, 22.199], [8.036, 2.517, 22.192], [6.026, 0.562, 23.001], [2.012, 0.55, 22.92], [6.027, 4.653, 23.457], [2.012, 4.568, 23.402], [6.028, 7.825, 23.432], [2.011, 7.887, 23.401], [6.028, 2.472, 24.383], [2.013, 2.428, 24.355], [6.028, 9.984, 24.39], [2.014, 10.012, 24.394], [3.998, 0.558, 25.503], [8.058, 0.558, 25.501], [3.998, 4.311, 25.591], [8.057, 4.311, 25.592], [4.021, 8.125, 25.592], [8.036, 8.126, 25.592]]}}], "notes_on_the_results": {"notes": ["in its cell the two crystals have mixed, so the interface isn't abrupt: the barrier there is that of the mixed layer found, and not of the contact's own crystal and face, and the interface energy includes the heat of that reaction, as far as this thin cell and short search let it go", "the search could add or remove atoms at the chemical potentials given, as if from a reservoir, and the interface energy includes what that gained; had the two crystals been their only source, with pure elements left over or the alloy's proportions shifted, the same cells would give 0.81 J/m², or less if those elements reacted in turn"]}, "run_times": ["structure search with the learned potential PET-MAD (187 atoms): 906 s on 16 vCPUs (AMD EPYC).", "r²SCAN relaxation in our DFT code (187 atoms): 274 s on 16 vCPUs (Intel Xeon).", "r²SCAN single point in our DFT code (187 atoms): 267 s on 60 vCPUs (AMD EPYC)."]}